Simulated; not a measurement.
{"formula": "Fe2MnSi", "space_group": "R-3m", "property": "relaxed structure and ground state", "method": {"name": "r²SCAN0", "program": "dft", "in_general": "The crystal is relaxed with density functional theory in a plane-wave PAW code, using r²SCAN0, a hybrid of r²SCAN with a quarter of exact exchange, with spin. DFT starts from a learned potential's guess (PET-MAD or PET-OMat) where that lies near the starting structure, and from the starting structure too where the guess goes far. A few collinear magnetic orders are tried wherever a moment survives, and the relaxation keeps the starting symmetry unless such an order lowers it. All this is at 0 K, for perfectly ordered crystals, without zero-point energy, spin–orbit coupling, a Hubbard U or long-range dispersion forces. Here r²SCAN relaxes each crystal first and searches its magnetic orders. r²SCAN0 then relaxes it again on a coarser k-mesh, and its energy is corrected to the usual mesh by the change that r²SCAN shows between the two. In HSE06, where we tested it, that leaves an error of about 2 meV per atom in an insulator, and up to 20 in a metal. Where both functionals give a crystal no moments and a gap of over 0.15 eV, and r²SCAN shows that the coarser mesh displaces its structure, that is corrected in the same way.", "caveats": ["In a magnetic alloy or element, r²SCAN0 has several states of the d orbitals, and one of lower symmetry may lie below this one. In our tests in HSE06 one did in four of eight such metals, by 0.04 to 0.21 eV per atom."]}, "notes": ["In a magnetic alloy or element, r²SCAN0 has several states of the d orbitals, and one of lower symmetry may lie below this one. In our tests in HSE06 one did in four of eight such metals, by 0.04 to 0.21 eV per atom.", "r²SCAN0 began from r²SCAN's result, and ran on a coarser k-mesh. Its energy is corrected to the usual mesh by the change that r²SCAN shows between the two, which in a metal leaves it uncertain by 5 to 20 meV per atom."], "values": {"volume_Å3_per_atom": 13.27, "density_g_per_cm3": 6.09, "formation_energy_eV_per_atom": 0.036, "band_gap_eV": 0.0, "magnetic_order": "antiferromagnetic", "net_spin_moment_μB_per_formula_unit": 0.0, "largest_atomic_spin_moment_μB": 4.0}, "structure": {"cell": {"a": 4.135, "c": 10.756}, "sites": [["Fe", "6c", 0, 0, 0.2435], ["Mn", "3a", 0, 0, 0], ["Si", "3b", 0, 0, 0.5]], "relaxed_in": "r²SCAN0", "starting_structure": "a calculated one from the Materials Project", "before_relaxation": {"space_group": "Fm-3m", "cell": {"a": 5.547}, "sites": [["Fe", "8c", 0.25, 0.25, 0.25], ["Mn", "4a", 0, 0, 0], ["Si", "4b", 0.5, 0.5, 0.5]]}}, "notes_on_the_results": {"notes": ["Relaxed Fe₂MnSi: space group R-3m, 4 atoms in the primitive cell, 13.27 Å³ per atom, 6.09 g/cm³", "The crystal began in space group Fm-3m with 4 atoms in the primitive cell, and lost some of that symmetry.", "Neighbours: Fe has 4 Si (3 at 2.53 and 1 at 2.76 Å), 4 Mn (3 at 2.58 and 1 at 2.62 Å) and 3 Fe at 2.90 Å. Mn has 8 Fe (6 at 2.58 and 2 at 2.62 Å) and 6 Si at 2.99 Å. Si has 8 Fe (6 at 2.53 and 2 at 2.76 Å) and 6 Mn at 2.99 Å.", "Formation energy: 0.036 eV per atom, from ferromagnetic bcc Fe (space group Im-3m), antiferromagnetic δ-Mn (space group Im-3m, not its usual form) and Si (space group Fd-3m).", "Magnetism: antiferromagnetic, with no net moment. Spins are parallel out to 2.58 Å, and opposed in all of the Fe–Mn pairs at 2.62 Å and in all of the Fe–Fe pairs at 2.90 Å. The spins form (001) layers 1.0 to 1.7 Å apart, three up and three down. The moments within atomic spheres, whose radii are about 0.4 of each atom's shortest bond and so grow with it, are Fe ±2.76; Mn 3.96 and −4.00 μB. This order is the lowest that a search in r²SCAN found from 13 collinear starts. In r²SCAN itself, the best order with opposed spins lies 50 meV per Fe or Mn atom below parallel spins.", "r²SCAN had relaxed the crystal to 10.80 Å³ per atom.", "Band gap (r²SCAN0): none, so it is a metal."]}, "run_times": {"this_calculation": ["r²SCAN single point, 20 runs: from 3 s (4 atoms, 6×6×6 k-mesh, spin-polarised) to 20 s (8 atoms, 864 k-points, spin-polarised) on 4 vCPUs, summing to 2.2 min.", "r²SCAN relaxation, 6 runs (spin-polarised): from 7 s (4 atoms, 1,024 k-points, 4 steps) to 20 s (8 atoms, 392 k-points, 9 steps) on 4 vCPUs, summing to 87 s.", "r²SCAN single point, 3 runs (8 atoms, spin-polarised): from 81 s (2,916 k-points) to 5.0 min (972 k-points) on 4 vCPUs, summing to 7.9 min.", "r²SCAN single point (8 atoms, 2,916 k-points, spin-polarised): 28 s on one H100 GPU.", "r²SCAN0 single point, 5 runs (spin-polarised): from 1.7 min to 5.7 min (both of those: 4 atoms, 8×8×8 k-mesh) on 16 vCPUs, summing to 20 min.", "r²SCAN0 single point, with its SCF unconverged, 2 runs (4 atoms, 8×8×8 k-mesh, spin-polarised): 27 to 32 s each on 16 vCPUs.", "r²SCAN0 relaxation, 4 runs (spin-polarised): from 2.9 min (8 atoms, 108 k-points, 4 steps) to 14 min (8 atoms, 256 k-points, 9 steps) on 16 vCPUs, summing to 33 min.", "r²SCAN0 relaxation, with its SCF unconverged (4 atoms, 432 k-points, spin-polarised): 19 s on 16 vCPUs (AMD EPYC).", "Together these used 15 vCPU-hours and 28 s of an H100."]}}